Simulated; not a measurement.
{"formula": "Cs2Ac2ZrSe6", "space_group": "C2/m", "property": "point defect", "of": {"defect": "Zr on Ac's site"}, "method": {"name": "r²SCAN+rVV10 supercell at one k-point, searched from several starting structures in PBEsol, corrected for its size, and set against HSE06's band edges", "program": "VASP 6.6.1, with our DFT code for the band edges and the permittivity, and pydefect 0.10.1 for the correction", "known_error": "This sort of defect wasn't checked systematically, but donors' levels deeper than 0.1 eV were 0.4 eV from measured ones on average, and anion vacancies' 0.6 eV; formation energies were 0.5 eV off for Schottky and Frenkel pairs, nearly all in halides, and a like calculation of neutral oxygen vacancies was 0.8 eV off."}, "notes": ["Charges from +2 to −1 were calculated, in a supercell of 55 atoms whose images lie 12.9 Å apart. There, at one mean-value k-point, away from Γ, VASP relaxed 13 defect structures with PBEsol, and then, with r²SCAN+rVV10, the best at each charge that the defect held. A relaxation stops, often at its first step in the second functional, once it is predicted to gain under 4 meV more in the first or 8 meV in the second, and that gain is counted. One that runs out of steps may have up to 50 meV left. The size correction (after Kumagai and Oba) uses a static permittivity of 6.8 to 16.9 by axis.", "Where Zr has a partly filled d or f shell, its levels are less sure, since r²SCAN misplaces such a shell.", "The remaining notes are on the crystal's structure and ground state.", "The gap in r²SCAN+rVV10 is typically 20 to 30% too narrow, by our tests.", "With spin–orbit coupling a gap in r²SCAN+rVV10 is usually too narrow, so it needn't be nearer the real one than the gap without."], "caution": "Some of these results are doubtful; see the notes after them.", "values": {"host_band_gap_eV": 2.68, "stable_charges": [1, 0], "further_charges_may_be_stable": true, "transition_levels": [{"charges": "+1/0", "above_valence_band_eV": 2.2, "below_conduction_band_eV": 0.48, "kind": "electron localised at the defect"}], "formation_energy_with_fermi_level_at_valence_band_top_eV": {"+2": -1.36, "+1": -1.64, "0": 0.56, "-1": 3.3}, "formation_energy_with_fermi_level_in_mid_gap_eV": -0.3, "growth_for_these_energies": {"favours_the_defect": "most", "chemical_potentials_from_elements_at_0_K_eV": {"Zr": -1.61, "Ac": -3.44}, "in_equilibrium_with": ["the phases into which the crystal would decompose, in its place", "solid Ac₂ZrSe₅ (structure by analogy)", "solid Cs₂ZrSe₃ from the Materials Project", "solid CsZr₂Se₄ from our own calculations"]}, "opposite_growth": {"chemical_potentials_from_elements_at_0_K_eV": {"Zr": -4.08, "Ac": -5.29}, "in_equilibrium_with": ["the phases into which the crystal would decompose, in its place", "solid CsAcSe₂ from Alexandria", "solid Ac₂ZrSe₅ (structure by analogy)", "solid Cs₂ZrSe₃ from the Materials Project", "solid AcSe₂ (structure by analogy)"], "adds_to_formation_energy_eV": 0.62}, "unpaired_electrons": {"+1": 0, "0": 1}, "capture_of_a_carrier": {"charge_before": 0, "captures": "hole", "zero_phonon_line_eV": 2.2, "relaxation_energy_eV": 0.32, "mean_phonon_energy_meV": 22, "huang_rhys_factor": 14.6, "classical_barrier_to_nonradiative_capture_eV": 2.75, "emission_peak_if_radiative_eV": 1.88, "emission_width_at_300_K_eV": 0.31}}, "structure": {"cell": {"a": 7.598, "b": 12.943, "c": 8.81, "beta": 107.26}, "sites": [["Cs", "4g", 0, 0.174, 0], ["Ac", "4h", 0, 0.334, 0.5], ["Zr", "2c", 0, 0, 0.5], ["Se", "4i", 0.2288, 0, 0.3124], ["Se", "8j", 0.2149, 0.149, 0.6884]], "relaxed_in": "r²SCAN+rVV10", "starting_structure": "a calculated one from the Alexandria database"}, "ground_state": {"method": "r²SCAN+rVV10", "program": "our DFT code", "energy_above_hull_meV_per_atom": 68, "magnetic_order": "none"}, "notes_on_the_results": {"notes": ["Aligned by the mean electrostatic potential, HSE06's valence-band top lies 0.27 eV below r²SCAN+rVV10's, and its conduction-band bottom 0.23 eV above r²SCAN+rVV10's, whose gap is 2.18 eV with the supercell's settings. These values leave out spin–orbit coupling, which narrows the ground state's gap by 0.14 eV. Unless it is said below, a deep level stays put while those edges move, so its depth changes by that edge's shift.", "At the level (+1/0) the electron is localised on a single Zr (one with 6 Se neighbours). Its energy is taken from the orbital that it fills, in the distorted cell with that orbital empty, since r²SCAN would spread it out, and moves with the conduction-band bottom from r²SCAN to HSE06. It isn't known whether the defect can turn negative, since no starting structure put a second electron into the first one's distortion.", "At a charge of +1, it has 6 Se at 2.73 to 2.78 Å, where Ac had 6 Se at 3.10 Å. At a charge of 0 the defect has the localised electron. 58% of its orbital is on one Zr, with 22% in all on three more Zr nearby. The first Zr's 6 bonds to Se, of 2.73 to 2.78 Å, lengthen by between 0.02 and 0.06 Å.", "These energies put the crystal 68 meV per atom above its competing phases of other formulas, so it is taken as level with them, which narrows the chemical potentials' range or fixes them.", "At a charge of 0 the defect can capture a hole from the valence-band top, which frees 2.20 eV. The atoms then move, by 1.8 amu^½ Å in mass-weighted distance, and give 0.32 eV to phonons, so the emission peaks at 1.88 eV. Of that relaxation, 0.18 eV is the correction for the cell's size, mostly for the ions' polarisation beyond it. The motion and its forces are only those within the cell. By the forces that set off that motion, the phonons' mean energy is 22 meV, and so the Huang–Rhys factor is 15. That makes the band 0.20 eV wide at half its height in the cold, and 0.31 eV at 300 K. The two states' parabolas cross 2.8 eV up, which is the classical barrier to capture without light. Any error in HSE06's gap passes into these energies. Stiff modes rule the phonons' mean energy, so the Huang–Rhys factor is a lower bound. This isn't the light of a transition within Zr's own d or f shells, which wasn't calculated. The hole is taken from its band's edge, though by this method it first traps itself in this crystal, by 0.20 eV, which would lower the zero-phonon line by as much. In our tests in GaN, this method's emission peaks were 0.15 to 0.9 eV too low.", "With the Fermi level less than 1.64 eV above the valence-band top its energy is below zero, so it would form until it had pushed the Fermi level back. No growth is in equilibrium with so unstable a crystal. Its own atoms' chemical potentials are on average 0.07 eV higher than those that are used, and one element's may be many times that, which would shift the formation energies, but not the levels.", "At a charge of +2, where it isn't stable, the last carriers may be the band's own, which only so small a cell holds near the defect. Only the nearest neighbours are listed, so longer bonds may be left out. HSE06 often makes so wide a gap too narrow, by a few tenths of an eV or, in the widest, by over 2 eV, so levels may lie further from one edge or both than is given, and one just inside the true gap may be missed. The edges' error also passes into the formation energies of charged states, and of those with a shallow or localised carrier."]}, "run_times": {"this_property": ["Our DFT code, r²SCAN single point, 2 runs (11 atoms): 26 s (3×3×3 k-mesh) and 26 s (100 k-points) on 4 vCPUs.", "Our DFT code, r²SCAN single point with band energies (11 atoms, 3×3×3 k-mesh, bands at 77 k-points): 9 s on 16 vCPUs (AMD EPYC).", "Our DFT code, r²SCAN single point with band energies, 2 runs (11 atoms): 16 s (3×3×3 k-mesh, bands at 10 k-points) and 47 s (48 k-points, bands at 4 k-points) on 4 vCPUs.", "Our DFT code, HSE06 single point with band energies (11 atoms, 3×3×3 k-mesh, bands at 3 k-points): 99 s on 32 vCPUs (AMD EPYC).", "Our DFT code, r²SCAN DFPT Γ-point phonons, permittivity and Born charges with their ground state (11 atoms, 45 k-points, 144-point k-mesh for the field's response in a reduced basis): 19 min on 16 vCPUs (Intel Xeon).", "pydefect, finite-size charge corrections, 21 runs: 2 to 3 s each on 4 vCPUs, summing to 50 s.", "Its runs, timed or not, include those on the perfect crystal, and any on an element, but not those behind its hull of competing phases."]}}